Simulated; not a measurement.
{"series": "Capture at the levels of C_Al–Hf_Al in α-Al₂O₃", "what_changes": "the charge", "about": "These values are gathered from the members' own records, and the series may have further members that aren't given here. A pair of members is compared in the methods that have both. The methods disagree on it if two put it in opposite orders, each by more than any stated margin, and it's otherwise too close to tell if one is within that margin. Signs are counted likewise. A percentage is null where the mean size is within the margin. Agreement between methods doesn't show that they're right.", "quantities": [{"quantity": "the level above the valence band, in eV", "methods_and_checks": ["DFT, in supercells of 120 to 224 sites, with the screened hybrid HSE06, r²SCAN with 1/ε∞ of exact exchange (DD-r²SCAN), the middle-range hybrid HISS and plain r²SCAN. Each has its own band edges and its own curves, along the line between the two charges' minima. A small v is a vacancy. HSE06's levels passed their lab check, missing 55 measured ones, mostly in Si, Ge and GaN, by 0.13 eV on average (10% of the gap), while HISS's and r²SCAN's failed it. HSE06's differences within a host missed by 0.14 eV, nearly their own mean size, its only three in oxides were about 0.4 eV too shallow, and no gate oxide or silicon nitride was checked."], "members": [{"member": "(+2/+1)", "note": "+1 is never the stable charge.", "HSE06": 4.36, "DD-r²SCAN": 5.31, "HISS": 4.96, "r²SCAN": 3.41}, {"member": "(0/-1)", "note": "-1 is never the stable charge. Its own record has further notes. In C_Al–Hf_Al(0), C has left its site. In C_Al–Hf_Al(-1), C has left its site.", "HSE06": 5.9, "DD-r²SCAN": 6.71, "HISS": 6.47, "r²SCAN": 4.92}], "agreement": {"margin": 0.03, "all methods": {"on_each_member's_sign": {"disagree": 0}, "on_each_pair's_order": {"disagree": 0}}, "DD-r²SCAN against HSE06": {"on_each_member's_sign": {"disagree": 0}, "on_each_pair's_order": {"disagree": 0}, "mean_difference": 0.88, "mean_absolute_difference_as_percent_of_the_mean_size": 17.2, "mean_absolute_difference_in_changes_between_members_as_percent_of_their_mean_size": 9.1}, "HISS against HSE06": {"on_each_member's_sign": {"disagree": 0}, "on_each_pair's_order": {"disagree": 0}, "mean_difference": 0.585, "mean_absolute_difference_as_percent_of_the_mean_size": 11.4, "mean_absolute_difference_in_changes_between_members_as_percent_of_their_mean_size": 1.9}, "r²SCAN against HSE06": {"on_each_member's_sign": {"disagree": 0}, "on_each_pair's_order": {"disagree": 0}, "mean_difference": -0.965, "mean_absolute_difference_as_percent_of_the_mean_size": 18.8, "mean_absolute_difference_in_changes_between_members_as_percent_of_their_mean_size": 1.9}}}, {"quantity": "the mean of the two charges' relaxation energies, in eV", "methods_and_checks": ["DFT, in supercells of 120 to 224 sites, with the screened hybrid HSE06, r²SCAN with 1/ε∞ of exact exchange (DD-r²SCAN), the middle-range hybrid HISS and plain r²SCAN. Each has its own band edges and its own curves, along the line between the two charges' minima. A small v is a vacancy. These missed their lab check: 20 in HSE06, mostly in GaN, were too large by 0.17 eV on average (53% of their mean), as an offset and not a factor, though changes within a host were good to 28%."], "members": [{"member": "(+2/+1)", "note": "+1 is never the stable charge.", "DD-r²SCAN": 2.23, "HISS": 2.19, "r²SCAN": 2.01}, {"member": "(0/-1)", "note": "-1 is never the stable charge. Its own record has further notes. In C_Al–Hf_Al(0), C has left its site. In C_Al–Hf_Al(-1), C has left its site. r²SCAN's rests on an extended curve.", "HSE06": 2.37, "DD-r²SCAN": 2.55, "HISS": 2.51}]}, {"quantity": "the classical barrier to capturing an electron, in eV, where the level is in the gap and the curves give one under 2.5", "methods_and_checks": ["DFT, in supercells of 120 to 224 sites, with the screened hybrid HSE06, r²SCAN with 1/ε∞ of exact exchange (DD-r²SCAN), the middle-range hybrid HISS and plain r²SCAN. Each has its own band edges and its own curves, along the line between the two charges' minima. A small v is a vacancy. These missed their lab check: half of 16 in HSE06 were 0.12 to 2.3 eV where the measured activation energy is under 0.09, so a high one doesn't show that the real capture is slow."], "members": [{"member": "(+2/+1)", "note": "+1 is never the stable charge."}, {"member": "(0/-1)", "note": "-1 is never the stable charge. Its own record has further notes. In C_Al–Hf_Al(0), C has left its site. In C_Al–Hf_Al(-1), C has left its site. HSE06's is 0.2 to 0.3, by where the extension begins. DD-r²SCAN's, HISS's and r²SCAN's rest on an extended curve."}]}]}